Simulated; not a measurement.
{"material": "monolayer GaS on Pd(110)", "family": "contacts to monolayer semiconductors", "design": {"channel": "GaS", "contact": "Pd", "face": "(110)"}, "system": "monolayer GaS on Pd(110)", "channel": "GaS", "contact": "Pd", "contact_structure": "fcc", "contact_face": "(110)", "method": "One unstrained sheet on a slab of the contact, relaxed in r²SCAN+rVV10 by our DFT code, with 0.1 eV of Gaussian smearing, from a structure that the learned potential PET-MAD had chosen and relaxed. The Fermi level and the electrostatic potential are from r²SCAN+rVV10 single points in our DFT code. The work of separation is from r²SCAN+rVV10 single points on the whole and its two parts, in our DFT code. The free sheet's HSE06 band edges, from our DFT code, with corrections for spin–orbit coupling and the k-mesh from r²SCAN+rVV10 in VASP 6.6.1 (our patched build), are placed by the electrostatic potential at the sheet's innermost atoms. The values are the cells' weighted mean. The sheet can shift the work function even of this contact's underside, so that is taken from a single point on each bare slab, with the contact's atoms left in place, in r²SCAN+rVV10 in our DFT code. The change in the vacuum level is counted from that bare underside too, so it includes any change that the sheet makes by moving the contact's top atoms.", "check_against_measurements": {"summary": "Against published spectra of 18 monolayers on clean conductors (such as those of Bruix et al.), hole barriers were 0.20 eV off (root mean square, and 0.64 at worst), and the change from one channel to another 0.13 eV off, while three monolayer transistors' electron barriers (Xing et al. and Liu et al.) were 0.16 to 0.63 eV under the calculated ones. The change from one contact to another is much less sure: in those spectra it was 0.23 eV off, no better than predicting no change (0.20), and in devices, mostly of thicker flakes that were calculated as one sheet, it was 0.34 eV off against 0.42, a gain that rests on one laboratory's series, with only 5 of 14 large calculated changes measured at half their size or more. One more measured contact gave no result, as its relaxation didn't settle. A later comparison, with one spectrum each of MoSSe, WSSe, PtTe₂, phosphorene, arsenene and PbI₂ (such as that of Sakano et al.), was worse: their hole barriers were 0.38 eV off (0.73 for phosphorene), and a change of channel 0.41 eV, against 0.73 for predicting none. Beyond those, only the dichalcogenides of Mo and W, PtSe₂, InSe and GaSe were compared. The other properties, the metallic compounds and most of the other contacts weren't.", "properties": {"electron barrier": {"bar": "missed, with an error of 0.23 eV in a change of contact in spectra, against 0.20 for predicting no change, though it met the bar in devices and, over all the spectra, for a change of channel", "least_change_taken_as_resolved": "0.45 eV"}, "hole barrier": {"bar": "missed, with an error of 0.23 eV in a change of contact in spectra, against 0.20 for predicting no change, though it met the bar in devices and, over all the spectra, for a change of channel", "least_change_taken_as_resolved": "0.45 eV"}}, "failed": {"a barrier's change between two contacts, against spectra": "an error in a change of 0.23 eV, against a bar of 0.40 and 0.20 for predicting no change, though it beat that against devices"}}, "limits": "This is an ideal, clean and static contact to an undoped sheet, unlike a metal that is evaporated straight onto one. The free sheet's edges are moved rigidly, which leaves out the contact's screening of the gap and the mixing of their states. Barriers read from transistors can be far lower. Only pure Fe, Co and Ni have spin, and no charge density wave is looked for, though a contact's free top layer can relax into one. A thin slab's work function and the change in its vacuum level swing with its thickness, and the sheet can settle differently on each slab. Here the two slabs' changes are 0.27 eV apart (5.7% of the work function).", "caution": "Some of these results are doubtful; see the notes after them.", "definitions": "The electron barrier is the sheet's conduction edge less the Fermi level, and the hole barrier the Fermi level less its valence edge. The spacing is between the two facing planes of atoms. The work of separation parts the two without letting either relax.", "free_sheet": {"structure": "GaSe type", "lattice_A": [3.576, 3.576], "ionisation_energy_eV": 6.808, "electron_affinity_eV": 3.534}, "values": {"electron_barrier_eV": 1.129, "hole_barrier_eV": 2.145, "work_function_of_slab_underside_eV": 4.823, "vacuum_level_change_on_adding_sheet_eV": -0.167, "rigid_work_of_separation_J_per_m2": 1.283, "spacing_between_outer_planes_A": 2.071}, "cells": [{"contact_thickness": "6 planes", "contact_strains": [0.0377, -0.0023], "area_A2": 132.89, "weight": 0.5, "values": {"electron_barrier_eV": 1.153, "hole_barrier_eV": 2.121, "work_function_of_slab_underside_eV": 4.712, "vacuum_level_change_on_adding_sheet_eV": -0.031, "rigid_work_of_separation_J_per_m2": 1.32, "spacing_between_outer_planes_A": 2.076}, "largest_force_eV_per_A": 0.038, "structure_from_learned_potential": {"cell_A": [[-1.788, 9.291, 0.0], [-14.304, 0.0, 0.0], [0.0, 0.0, 27.499]], "symbols": ["Ga", "Ga", "S", "S", "Ga", "Ga", "S", "S", "Ga", "Ga", "S", "S", "Ga", "Ga", "S", "S", "Ga", "Ga", "S", "S", "Ga", "Ga", "S", "S", "Ga", "Ga", "S", "S", "Ga", "Ga", "S", "S", "Ga", "Ga", "S", "S", "Ga", "Ga", "S", "S", "Ga", "Ga", "S", "S", "Ga", "Ga", "S", "S", "Pd", "Pd", "Pd", "Pd", "Pd", "Pd", "Pd", "Pd", "Pd", "Pd", "Pd", "Pd", "Pd", "Pd", "Pd", "Pd", "Pd", "Pd", "Pd", "Pd", "Pd", "Pd", "Pd", "Pd", "Pd", "Pd", "Pd", "Pd", "Pd", "Pd", "Pd", "Pd", "Pd", "Pd", "Pd", "Pd", "Pd", "Pd", "Pd", "Pd", "Pd", "Pd", "Pd", "Pd", "Pd", "Pd", "Pd", "Pd", "Pd", "Pd", "Pd", "Pd", "Pd", "Pd", "Pd", "Pd", "Pd", "Pd", "Pd", "Pd", "Pd", "Pd", "Pd", "Pd", "Pd", "Pd", "Pd", "Pd", "Pd", "Pd", "Pd", "Pd"], "positions_A": [[-15.757, 5.913, 19.35], [-15.728, 5.929, 16.879], [-15.77, 7.967, 20.452], [-15.711, 7.994, 15.721], [-17.549, 8.992, 19.355], [-17.515, 8.969, 16.893], [-17.557, 11.057, 20.448], [-17.557, 11.094, 15.893], [-19.369, 12.076, 19.395], [-19.397, 12.055, 16.95], [-19.34, 14.166, 20.432], [-19.349, 14.141, 15.908], [-12.181, 5.928, 19.382], [-12.157, 5.936, 16.919], [-12.196, 7.983, 20.48], [-12.186, 8.012, 15.778], [-13.977, 9.009, 19.384], [-13.955, 9.006, 16.922], [-13.978, 11.068, 20.48], [-13.954, 11.081, 15.833], [-15.755, 12.101, 19.394], [-15.73, 12.116, 16.948], [-15.769, 14.177, 20.451], [-15.71, 14.154, 15.806], [-8.62, 5.905, 19.428], [-8.65, 5.9, 16.985], [-8.612, 7.982, 20.482], [-8.678, 7.922, 15.805], [-10.403, 9.009, 19.398], [-10.412, 9.017, 16.942], [-10.404, 11.073, 20.486], [-10.414, 11.064, 15.812], [-12.186, 12.11, 19.4], [-12.172, 12.119, 16.945], [-12.205, 14.172, 20.496], [-12.183, 14.175, 15.816], [-5.067, 5.89, 19.381], [-5.088, 5.893, 16.928], [-5.048, 7.972, 20.425], [-5.03, 7.946, 15.819], [-6.848, 9.004, 19.353], [-6.872, 8.995, 16.867], [-6.839, 11.048, 20.483], [-6.86, 11.063, 15.74], [-8.616, 12.095, 19.395], [-8.634, 12.084, 16.93], [-8.616, 14.156, 20.499], [-8.687, 14.157, 15.838], [0.002, -0.03, 13.714], [-1.635, 2.28, 13.662], [-4.779, 0.024, 13.766], [-3.289, 4.656, 13.644], [-6.366, 2.312, 13.741], [-9.59, -0.061, 13.76], [-4.929, 7.023, 13.69], [-7.958, 4.662, 13.711], [-11.262, 2.282, 13.702], [-9.608, 7.03, 13.736], [-12.882, 4.658, 13.694], [-14.454, 6.996, 13.734], [-13.711, 9.271, 12.358], [-13.575, 2.305, 12.359], [-2.395, -0.002, 12.365], [-0.902, 4.649, 12.362], [-4.031, 2.316, 12.359], [-7.164, 0.026, 12.38], [-2.527, 6.973, 12.368], [-5.655, 4.66, 12.358], [-8.802, 2.315, 12.421], [-7.291, 7.002, 12.361], [-10.415, 4.647, 12.424], [-12.05, 6.952, 12.386], [-11.324, 9.29, 11.027], [-11.175, 2.323, 11.027], [-1.788, 9.29, 11.027], [-12.814, 4.645, 11.027], [-1.639, 2.323, 11.027], [-4.768, 0.0, 11.027], [-14.453, 6.968, 11.027], [-3.278, 4.645, 11.027], [-6.407, 2.323, 11.027], [-4.917, 6.968, 11.027], [-8.046, 4.645, 11.027], [-9.685, 6.968, 11.027], [-8.94, 9.29, 9.65], [-8.791, 2.323, 9.65], [-13.708, 9.29, 9.65], [-10.43, 4.645, 9.65], [-13.559, 2.323, 9.65], [-4.172, 9.29, 9.65], [-12.069, 6.968, 9.65], [-0.894, 4.645, 9.65], [-4.023, 2.323, 9.65], [-2.533, 6.968, 9.65], [-5.662, 4.645, 9.65], [-7.301, 6.968, 9.65], [-6.556, 9.29, 8.238], [-6.407, 2.323, 8.238], [-11.324, 9.29, 8.238], [-8.046, 4.645, 8.238], [-11.175, 2.323, 8.238], [-1.788, 9.29, 8.238], [-9.685, 6.968, 8.238], [-12.814, 4.645, 8.238], [-1.639, 2.323, 8.238], [-14.453, 6.968, 8.238], [-3.278, 4.645, 8.238], [-4.917, 6.968, 8.238], [-2.384, 0.0, 7.0], [-4.023, 2.323, 7.0], [-7.152, 0.0, 7.0], [-5.662, 4.645, 7.0], [-8.791, 2.323, 7.0], [-11.92, 0.0, 7.0], [-7.301, 6.968, 7.0], [-10.43, 4.645, 7.0], [-13.559, 2.323, 7.0], [-12.069, 6.968, 7.0], [-0.894, 4.645, 7.0], [-2.533, 6.968, 7.0]]}, "structure_after_dft": {"cell_A": [[-1.788, 9.291, 0.0], [-14.304, 0.0, 0.0], [0.0, 0.0, 27.499]], "symbols": ["Ga", "Ga", "S", "S", "Ga", "Ga", "S", "S", "Ga", "Ga", "S", "S", "Ga", "Ga", "S", "S", "Ga", "Ga", "S", "S", "Ga", "Ga", "S", "S", "Ga", "Ga", "S", "S", "Ga", "Ga", "S", "S", "Ga", "Ga", "S", "S", "Ga", "Ga", "S", "S", "Ga", "Ga", "S", "S", "Ga", "Ga", "S", "S", "Pd", "Pd", "Pd", "Pd", "Pd", "Pd", "Pd", "Pd", "Pd", "Pd", "Pd", "Pd", "Pd", "Pd", "Pd", "Pd", "Pd", "Pd", "Pd", "Pd", "Pd", "Pd", "Pd", "Pd", "Pd", "Pd", "Pd", "Pd", "Pd", "Pd", "Pd", "Pd", "Pd", "Pd", "Pd", "Pd", "Pd", "Pd", "Pd", "Pd", "Pd", "Pd", "Pd", "Pd", "Pd", "Pd", "Pd", "Pd", "Pd", "Pd", "Pd", "Pd", "Pd", "Pd", "Pd", "Pd", "Pd", "Pd", "Pd", "Pd", "Pd", "Pd", "Pd", "Pd", "Pd", "Pd", "Pd", "Pd", "Pd", "Pd", "Pd", "Pd"], "positions_A": [[-15.77, 5.896, 19.315], [-15.733, 5.914, 16.862], [-15.776, 7.957, 20.394], [-15.682, 7.974, 15.68], [-17.561, 8.974, 19.3], [-17.51, 8.94, 16.85], [-17.56, 11.043, 20.375], [-17.546, 11.075, 15.857], [-19.381, 12.058, 19.343], [-19.41, 12.012, 16.908], [-19.348, 14.139, 20.385], [-19.355, 14.114, 15.88], [-12.184, 5.914, 19.356], [-12.153, 5.941, 16.909], [-12.212, 7.967, 20.451], [-12.161, 8.019, 15.756], [-13.982, 8.996, 19.337], [-13.949, 8.992, 16.892], [-13.987, 11.056, 20.422], [-13.931, 11.081, 15.807], [-15.761, 12.096, 19.338], [-15.726, 12.113, 16.906], [-15.775, 14.162, 20.403], [-15.692, 14.166, 15.786], [-8.623, 5.888, 19.43], [-8.644, 5.876, 17.002], [-8.618, 7.963, 20.475], [-8.7, 7.881, 15.808], [-10.41, 8.994, 19.404], [-10.41, 9.0, 16.963], [-10.413, 11.059, 20.473], [-10.41, 11.03, 15.81], [-12.184, 12.099, 19.377], [-12.164, 12.108, 16.935], [-12.214, 14.155, 20.473], [-12.174, 14.169, 15.818], [-5.072, 5.869, 19.351], [-5.092, 5.862, 16.91], [-5.048, 7.952, 20.384], [-5.05, 7.918, 15.809], [-6.857, 8.977, 19.333], [-6.884, 8.966, 16.866], [-6.838, 11.026, 20.446], [-6.877, 11.005, 15.696], [-8.623, 12.072, 19.382], [-8.622, 12.053, 16.927], [-8.616, 14.133, 20.474], [-8.708, 14.122, 15.824], [-0.001, -0.023, 13.73], [-1.639, 2.288, 13.654], [-4.76, 0.058, 13.763], [-3.285, 4.674, 13.634], [-6.383, 2.325, 13.759], [-9.581, -0.036, 13.772], [-4.931, 7.037, 13.693], [-7.962, 4.669, 13.721], [-11.263, 2.293, 13.7], [-9.606, 7.032, 13.744], [-12.884, 4.663, 13.706], [-14.46, 6.999, 13.741], [-13.713, 9.265, 12.382], [-13.576, 2.306, 12.377], [-2.392, 0.007, 12.378], [-0.9, 4.653, 12.382], [-4.038, 2.33, 12.381], [-7.16, 0.037, 12.404], [-2.526, 6.985, 12.382], [-5.658, 4.665, 12.381], [-8.805, 2.325, 12.439], [-7.29, 7.012, 12.385], [-10.42, 4.654, 12.449], [-12.051, 6.958, 12.412], [-11.324, 9.29, 11.022], [-11.175, 2.323, 11.022], [-1.788, 9.29, 11.022], [-12.814, 4.645, 11.022], [-1.639, 2.323, 11.022], [-4.768, 0.0, 11.022], [-14.453, 6.968, 11.022], [-3.278, 4.645, 11.022], [-6.407, 2.323, 11.022], [-4.917, 6.968, 11.022], [-8.046, 4.645, 11.022], [-9.685, 6.968, 11.022], [-8.94, 9.29, 9.68], [-8.791, 2.323, 9.68], [-13.708, 9.29, 9.68], [-10.43, 4.645, 9.68], [-13.559, 2.323, 9.68], [-4.172, 9.29, 9.68], [-12.069, 6.968, 9.68], [-0.894, 4.645, 9.68], [-4.023, 2.323, 9.68], [-2.533, 6.968, 9.68], [-5.662, 4.645, 9.68], [-7.301, 6.968, 9.68], [-6.556, 9.29, 8.249], [-6.407, 2.323, 8.249], [-11.324, 9.29, 8.249], [-8.046, 4.645, 8.249], [-11.175, 2.323, 8.249], [-1.788, 9.29, 8.249], [-9.685, 6.968, 8.249], [-12.814, 4.645, 8.249], [-1.639, 2.323, 8.249], [-14.453, 6.968, 8.249], [-3.278, 4.645, 8.249], [-4.917, 6.968, 8.249], [-2.384, 0.0, 7.044], [-4.023, 2.323, 7.044], [-7.152, 0.0, 7.044], [-5.662, 4.645, 7.044], [-8.791, 2.323, 7.044], [-11.92, 0.0, 7.044], [-7.301, 6.968, 7.044], [-10.43, 4.645, 7.044], [-13.559, 2.323, 7.044], [-12.069, 6.968, 7.044], [-0.894, 4.645, 7.044], [-2.533, 6.968, 7.044]]}}, {"contact_thickness": "7 planes", "contact_strains": [0.0377, -0.0023], "area_A2": 132.89, "weight": 0.5, "values": {"electron_barrier_eV": 1.105, "hole_barrier_eV": 2.169, "work_function_of_slab_underside_eV": 4.934, "vacuum_level_change_on_adding_sheet_eV": -0.304, "rigid_work_of_separation_J_per_m2": 1.247, "spacing_between_outer_planes_A": 2.065}, "largest_force_eV_per_A": 0.037, "structure_from_learned_potential": {"cell_A": [[-1.788, 9.291, 0.0], [-14.304, 0.0, 0.0], [0.0, 0.0, 28.877]], "symbols": ["Ga", "Ga", "S", "S", "Ga", "Ga", "S", "S", "Ga", "Ga", "S", "S", "Ga", "Ga", "S", "S", "Ga", "Ga", "S", "S", "Ga", "Ga", "S", "S", "Ga", "Ga", "S", "S", "Ga", "Ga", "S", "S", "Ga", "Ga", "S", "S", "Ga", "Ga", "S", "S", "Ga", "Ga", "S", "S", "Ga", "Ga", "S", "S", "Pd", "Pd", "Pd", "Pd", "Pd", "Pd", "Pd", "Pd", "Pd", "Pd", "Pd", "Pd", "Pd", "Pd", "Pd", "Pd", "Pd", "Pd", "Pd", "Pd", "Pd", "Pd", "Pd", "Pd", "Pd", "Pd", "Pd", "Pd", "Pd", "Pd", "Pd", "Pd", "Pd", "Pd", "Pd", "Pd", "Pd", "Pd", "Pd", "Pd", "Pd", "Pd", "Pd", "Pd", "Pd", "Pd", "Pd", "Pd", "Pd", "Pd", "Pd", "Pd", "Pd", "Pd", "Pd", "Pd", "Pd", "Pd", "Pd", "Pd", "Pd", "Pd", "Pd", "Pd", "Pd", "Pd", "Pd", "Pd", "Pd", "Pd", "Pd", "Pd", "Pd", "Pd", "Pd", "Pd", "Pd", "Pd", "Pd", "Pd", "Pd", "Pd", "Pd", "Pd"], "positions_A": [[-14.774, 6.679, 20.727], [-14.798, 6.671, 18.243], [-14.764, 8.724, 21.854], [-14.789, 8.742, 17.122], [-16.544, 9.774, 20.771], [-16.561, 9.762, 18.309], [-16.541, 11.835, 21.874], [-16.615, 11.834, 17.219], [-18.336, 12.873, 20.808], [-18.367, 12.868, 18.366], [-18.326, 14.95, 21.859], [-18.394, 14.889, 17.187], [-11.174, 6.668, 20.726], [-11.14, 6.643, 18.265], [-11.182, 8.731, 21.823], [-11.179, 8.766, 17.264], [-12.99, 9.752, 20.767], [-13.016, 9.73, 18.322], [-12.964, 11.84, 21.803], [-12.971, 11.814, 17.278], [-14.781, 12.857, 20.749], [-14.8, 12.862, 18.295], [-14.762, 14.938, 21.797], [-14.746, 14.917, 17.187], [-7.601, 6.684, 20.757], [-7.58, 6.681, 18.295], [-7.606, 8.741, 21.858], [-7.578, 8.756, 17.207], [-9.381, 9.776, 20.768], [-9.355, 9.79, 18.322], [-9.396, 11.851, 21.828], [-9.333, 11.828, 17.176], [-11.169, 12.877, 20.721], [-11.139, 12.89, 18.251], [-11.183, 14.932, 21.823], [-11.125, 14.958, 17.097], [-4.029, 6.684, 20.778], [-4.039, 6.69, 18.324], [-4.028, 8.75, 21.862], [-4.043, 8.741, 17.204], [-5.816, 9.788, 20.784], [-5.804, 9.794, 18.333], [-5.831, 11.852, 21.877], [-5.811, 11.849, 17.205], [-7.597, 12.895, 20.763], [-7.576, 12.901, 18.301], [-7.61, 14.951, 21.86], [-7.599, 14.974, 17.156], [0.034, -0.015, 15.108], [-1.57, 2.329, 15.081], [-4.842, -0.036, 15.08], [-3.218, 4.696, 15.11], [-6.46, 2.332, 15.068], [-9.533, -0.045, 15.028], [-4.966, 6.917, 15.137], [-8.038, 4.67, 15.103], [-11.188, 2.326, 15.011], [-9.679, 6.942, 15.079], [-12.832, 4.682, 15.059], [-14.462, 6.982, 15.132], [-13.716, 9.28, 13.739], [-13.557, 2.335, 13.739], [-2.395, -0.013, 13.797], [-0.891, 4.675, 13.744], [-4.009, 2.324, 13.798], [-7.163, -0.018, 13.74], [-2.546, 6.988, 13.764], [-5.641, 4.632, 13.766], [-8.796, 2.324, 13.745], [-7.3, 6.949, 13.74], [-10.422, 4.647, 13.752], [-12.079, 6.959, 13.745], [-11.324, 9.29, 12.387], [-11.175, 2.323, 12.387], [-1.788, 9.29, 12.387], [-12.814, 4.645, 12.387], [-1.639, 2.323, 12.387], [-4.768, 0.0, 12.387], [-14.453, 6.968, 12.387], [-3.278, 4.645, 12.387], [-6.407, 2.323, 12.387], [-4.917, 6.968, 12.387], [-8.046, 4.645, 12.387], [-9.685, 6.968, 12.387], [-8.94, 9.29, 11.021], [-8.791, 2.323, 11.021], [-13.708, 9.29, 11.021], [-10.43, 4.645, 11.021], [-13.559, 2.323, 11.021], [-4.172, 9.29, 11.021], [-12.069, 6.968, 11.021], [-0.894, 4.645, 11.021], [-4.023, 2.323, 11.021], [-2.533, 6.968, 11.021], [-5.662, 4.645, 11.021], [-7.301, 6.968, 11.021], [-6.556, 9.29, 9.661], [-6.407, 2.323, 9.661], [-11.324, 9.29, 9.661], [-8.046, 4.645, 9.661], [-11.175, 2.323, 9.661], [-1.788, 9.29, 9.661], [-9.685, 6.968, 9.661], [-12.814, 4.645, 9.661], [-1.639, 2.323, 9.661], [-14.453, 6.968, 9.661], [-3.278, 4.645, 9.661], [-4.917, 6.968, 9.661], [-2.384, 0.0, 8.246], [-4.023, 2.323, 8.246], [-7.152, 0.0, 8.246], [-5.662, 4.645, 8.246], [-8.791, 2.323, 8.246], [-11.92, 0.0, 8.246], [-7.301, 6.968, 8.246], [-10.43, 4.645, 8.246], [-13.559, 2.323, 8.246], [-12.069, 6.968, 8.246], [-0.894, 4.645, 8.246], [-2.533, 6.968, 8.246], [-1.788, 9.29, 7.0], [-1.639, 2.323, 7.0], [-6.556, 9.29, 7.0], [-3.278, 4.645, 7.0], [-6.407, 2.323, 7.0], [-11.324, 9.29, 7.0], [-4.917, 6.968, 7.0], [-8.046, 4.645, 7.0], [-11.175, 2.323, 7.0], [-9.685, 6.968, 7.0], [-12.814, 4.645, 7.0], [-14.453, 6.968, 7.0]]}, "structure_after_dft": {"cell_A": [[-1.788, 9.291, 0.0], [-14.304, 0.0, 0.0], [0.0, 0.0, 28.877]], "symbols": ["Ga", "Ga", "S", "S", "Ga", "Ga", "S", "S", "Ga", "Ga", "S", "S", "Ga", "Ga", "S", "S", "Ga", "Ga", "S", "S", "Ga", "Ga", "S", "S", "Ga", "Ga", "S", "S", "Ga", "Ga", "S", "S", "Ga", "Ga", "S", "S", "Ga", "Ga", "S", "S", "Ga", "Ga", "S", "S", "Ga", "Ga", "S", "S", "Pd", "Pd", "Pd", "Pd", "Pd", "Pd", "Pd", "Pd", "Pd", "Pd", "Pd", "Pd", "Pd", "Pd", "Pd", "Pd", "Pd", "Pd", "Pd", "Pd", "Pd", "Pd", "Pd", "Pd", "Pd", "Pd", "Pd", "Pd", "Pd", "Pd", "Pd", "Pd", "Pd", "Pd", "Pd", "Pd", "Pd", "Pd", "Pd", "Pd", "Pd", "Pd", "Pd", "Pd", "Pd", "Pd", "Pd", "Pd", "Pd", "Pd", "Pd", "Pd", "Pd", "Pd", "Pd", "Pd", "Pd", "Pd", "Pd", "Pd", "Pd", "Pd", "Pd", "Pd", "Pd", "Pd", "Pd", "Pd", "Pd", "Pd", "Pd", "Pd", "Pd", "Pd", "Pd", "Pd", "Pd", "Pd", "Pd", "Pd", "Pd", "Pd", "Pd", "Pd"], "positions_A": [[-14.772, 6.646, 20.688], [-14.796, 6.635, 18.219], [-14.752, 8.693, 21.803], [-14.788, 8.675, 17.047], [-16.536, 9.739, 20.735], [-16.537, 9.719, 18.28], [-16.529, 11.8, 21.83], [-16.625, 11.793, 17.189], [-18.329, 12.847, 20.794], [-18.351, 12.836, 18.368], [-18.319, 14.924, 21.835], [-18.404, 14.84, 17.172], [-11.168, 6.641, 20.655], [-11.119, 6.608, 18.204], [-11.172, 8.708, 21.732], [-11.158, 8.747, 17.224], [-12.993, 9.725, 20.702], [-13.023, 9.682, 18.27], [-12.958, 11.809, 21.738], [-12.965, 11.783, 17.246], [-14.777, 12.828, 20.705], [-14.796, 12.824, 18.266], [-14.749, 14.911, 21.737], [-14.748, 14.878, 17.162], [-7.592, 6.666, 20.696], [-7.561, 6.662, 18.25], [-7.6, 8.722, 21.789], [-7.544, 8.75, 17.166], [-9.371, 9.764, 20.702], [-9.336, 9.78, 18.27], [-9.388, 11.83, 21.766], [-9.304, 11.83, 17.146], [-11.166, 12.856, 20.671], [-11.131, 12.876, 18.219], [-11.175, 14.915, 21.752], [-11.077, 14.933, 17.03], [-4.02, 6.662, 20.762], [-4.023, 6.666, 18.324], [-4.021, 8.728, 21.83], [-4.029, 8.695, 17.176], [-5.8, 9.768, 20.742], [-5.78, 9.779, 18.302], [-5.827, 11.823, 21.84], [-5.788, 11.837, 17.184], [-7.584, 12.874, 20.72], [-7.556, 12.899, 18.273], [-7.611, 14.928, 21.813], [-7.561, 14.975, 17.118], [0.016, 0.008, 15.13], [-1.563, 2.346, 15.09], [-4.853, -0.024, 15.073], [-3.204, 4.714, 15.113], [-6.475, 2.347, 15.078], [-9.537, -0.033, 15.024], [-4.957, 6.944, 15.154], [-8.058, 4.678, 15.119], [-11.185, 2.348, 15.003], [-9.69, 6.956, 15.1], [-12.832, 4.707, 15.056], [-14.446, 7.026, 15.137], [-13.721, 9.301, 13.746], [-13.557, 2.344, 13.747], [-2.398, 0.006, 13.802], [-0.888, 4.689, 13.751], [-4.017, 2.333, 13.814], [-7.167, -0.015, 13.743], [-2.542, 7.006, 13.77], [-5.648, 4.641, 13.78], [-8.798, 2.327, 13.748], [-7.304, 6.946, 13.751], [-10.426, 4.659, 13.749], [-12.077, 6.975, 13.744], [-11.324, 9.29, 12.394], [-11.175, 2.323, 12.394], [-1.788, 9.29, 12.394], [-12.814, 4.645, 12.394], [-1.639, 2.323, 12.394], [-4.768, 0.0, 12.394], [-14.453, 6.968, 12.394], [-3.278, 4.645, 12.394], [-6.407, 2.323, 12.394], [-4.917, 6.968, 12.394], [-8.046, 4.645, 12.394], [-9.685, 6.968, 12.394], [-8.94, 9.29, 11.036], [-8.791, 2.323, 11.036], [-13.708, 9.29, 11.036], [-10.43, 4.645, 11.036], [-13.559, 2.323, 11.036], [-4.172, 9.29, 11.036], [-12.069, 6.968, 11.036], [-0.894, 4.645, 11.036], [-4.023, 2.323, 11.036], [-2.533, 6.968, 11.036], [-5.662, 4.645, 11.036], [-7.301, 6.968, 11.036], [-6.556, 9.29, 9.69], [-6.407, 2.323, 9.69], [-11.324, 9.29, 9.69], [-8.046, 4.645, 9.69], [-11.175, 2.323, 9.69], [-1.788, 9.29, 9.69], [-9.685, 6.968, 9.69], [-12.814, 4.645, 9.69], [-1.639, 2.323, 9.69], [-14.453, 6.968, 9.69], [-3.278, 4.645, 9.69], [-4.917, 6.968, 9.69], [-2.384, 0.0, 8.268], [-4.023, 2.323, 8.268], [-7.152, 0.0, 8.268], [-5.662, 4.645, 8.268], [-8.791, 2.323, 8.268], [-11.92, 0.0, 8.268], [-7.301, 6.968, 8.268], [-10.43, 4.645, 8.268], [-13.559, 2.323, 8.268], [-12.069, 6.968, 8.268], [-0.894, 4.645, 8.268], [-2.533, 6.968, 8.268], [-1.788, 9.29, 7.06], [-1.639, 2.323, 7.06], [-6.556, 9.29, 7.06], [-3.278, 4.645, 7.06], [-6.407, 2.323, 7.06], [-11.324, 9.29, 7.06], [-4.917, 6.968, 7.06], [-8.046, 4.645, 7.06], [-11.175, 2.323, 7.06], [-9.685, 6.968, 7.06], [-12.814, 4.645, 7.06], [-14.453, 6.968, 7.06]]}}], "notes_on_the_results": {"notes": ["the sheet is chemically bound, by over 1 J/m², so mixed states may lie in its gap, and the barriers only say where the free sheet's edges would lie"]}, "run_times": ["starting structure from the learned potential PET-MAD, 2 runs (120 to 132 atoms): 83 to 97 s each on 16 vCPUs (AMD EPYC).", "r²SCAN+rVV10 relaxation in our DFT code, 2 runs (120 to 132 atoms): 1,183 to 1,640 s each on 60 vCPUs (Intel Xeon).", "r²SCAN+rVV10 single point in our DFT code, 2 runs (120 to 132 atoms): 277 to 309 s each on 60 vCPUs (Intel Xeon).", "r²SCAN+rVV10 single points on the whole and its two parts in our DFT code, 2 runs (120 to 132 atoms): 220 to 326 s each on 60 vCPUs (Intel Xeon).", "single point in r²SCAN+rVV10, in our DFT code, 2 runs (72 to 84 atoms): 110 to 133 s each on 16 vCPUs (AMD EPYC, Intel Xeon)."]}